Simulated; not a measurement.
{"formula": "Y2RhIr3", "space_group": "R-3m", "property": "Mössbauer parameters", "of": {"nucleus": "193Ir"}, "method": {"name": "r²SCAN", "program": "dft", "known_error": "These runs use's own PAW data, which differ from the ground state's."}, "notes": ["Spin–orbit coupling is left out, which can move the gradients at and beside Ir. In our tests it moved some heavy elements' by next to nothing, and Bi's in Bi₂Se₃ by over half."], "structure": {"cell": {"a": 5.324, "c": 13.03}, "sites": [["Y", "6c", 0, 0, 0.3756], ["Rh", "3a", 0, 0, 0], ["Ir", "9d", 0.5, 0, 0.5]], "relaxed_in": "r²SCAN", "starting_structure": "a calculated one from the Alexandria database"}, "values": {"sites": {"Ir": {"isomer_shift_mm_per_s": 1.18, "quadrupole_splitting_mm_per_s": -3.19, "Vzz_1e21_V_per_m2": -20.6, "asymmetry": 0.16, "Vzz_axis": "at 33° to its shortest bond (to Ir)"}}}, "ground_state": {"method": "r²SCAN", "program": "dft", "energy_above_hull_meV_per_atom": 0, "magnetic_order": "none"}, "notes_on_the_results": {"notes": ["The parameters are for atoms at rest. Velocities are for the γ ray of 73 keV. The splitting has the sign of eQVzz, for the ground level's tabulated quadrupole moment Q of +751 mb (Stone, IAEA, INDC(NDS)-0833, 2021).", "By Löwdin's projections in the DFT code, Ir's d orbitals hold 7.99 electrons, and dxy + dx²−y² − (dxz + dyz)/2 − dz² is +0.25, with z along the axis of Vzz. These counts move charge from anions to cations, so they compare only between sites with like neighbours, and to about 0.03 electron. A positive imbalance makes Vzz more positive, but uneven p orbitals, which aren't counted, often outweigh it.", "The isomer shift is against Ir metal, from the density at the nucleus by a straight line that is fitted to the measured shifts of 7 sites. So few sites make the known error itself unsure, and five of them are complex ions, which we calculated in salts of our own choice."]}, "run_times": {"this_property": ["r²SCAN single point with electric field gradients (6 atoms, 16×16×16 k-mesh): 44 s on 4 vCPUs (Intel Xeon).", "r²SCAN single point with electric field gradients on a coarser k-mesh as a check (6 atoms, 12×12×12 k-mesh): 48 s on 4 vCPUs (Intel Xeon).", "r²SCAN single point (6 atoms, 1,024 k-points): 17 s on 4 vCPUs (AMD EPYC).", "Together these used 7.3 vCPU-minutes."]}}